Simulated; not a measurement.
{"formula": "Zr3FeZn", "space_group": "Fmmm", "property": "magnetic ground state among collinear orders", "method": {"name": "r²SCAN", "program": "dft", "known_error": "On metals of V to Ni other than oxides and halides in our tests, it told rightly whether a magnet has a net moment or is an antiferromagnet in 82 of 96, made strong magnets' net moments 14% too large on average, and gave moments to 13 of 22 that have no magnetic order. Its competing phases and elements may have used any of our builds. Put on one zero, their energies agreed within 0.13 meV per atom in nine of ten, but about one magnetic run in fifty ended in another state."}, "notes": ["The moments are spins alone, and a site's is that within a sphere whose radius is about 0.4 of its atom's shortest bond.", "A label such as Zr1 counts that element's sites, in the structure's order.", "r²SCAN puts the magnetic metals Cr, Fe and Co too low in energy beside many of their compounds, so one that has been made can seem unstable, most of all where that element is among its competing phases.", "Plain r²SCAN's moments in the antiferromagnetic metals that we tested were about right where the measured ones are large, but 1 to 2 μB too high where those are about 2 μB or less. Plain r²SCAN also gives moments, small or large, to many metals that have no magnetic order."], "caution": "Some of these results are doubtful; see the notes after them.", "values": {"magnetic_order": "antiferromagnetic", "kind_of_order_is_decided_in_this_method": true, "net_moment_μB_per_formula_unit": 0.0, "site_moments_μB": {"Zr1": [0.27, -0.27, 0.0], "Zr2": [0.35, -0.35, 0.24, -0.24], "Fe": [1.67, -1.67]}, "list_of_orders": [{"order": "the ground state's order (spins opposed in none of the Fe–Fe pairs at 2.92 Å, half at 4.46 Å and none at 7.40 Å)", "energy_meV_per_magnetic_atom": -5.7}, {"order": "parallel spins on Fe", "energy_meV_per_magnetic_atom": 0}, {"order": "spins opposed in none of the Fe–Fe pairs at 2.92 Å, none at 4.46 Å and all at 7.40 Å", "energy_meV_per_magnetic_atom": 11.9}, {"order": "spins opposed in none of the Fe–Fe pairs at 2.92 Å, all at 4.46 Å and none at 7.40 Å", "energy_meV_per_magnetic_atom": 19.1}, {"order": "spins opposed in all of the Fe–Fe pairs at 2.92 Å, all at 4.46 Å and none at 7.40 Å (1.1 μB on Fe)", "energy_meV_per_magnetic_atom": 28}]}, "structure": {"cell": {"a": 5.854, "b": 8.857, "c": 14.843}, "sites": [["Zr", "8i", 0, 0, 0.1969], ["Zr", "16m", 0, 0.181, 0.3909], ["Fe", "8f", 0.25, 0.25, 0.25], ["Zn", "8g", 0.1985, 0, 0]], "relaxed_in": "r²SCAN", "starting_structure": "a calculated one from the Alexandria database"}, "ground_state": {"method": "r²SCAN", "program": "dft", "energy_above_hull_meV_per_atom": 132}, "notes_on_the_results": {"notes": ["By their coarse meshes of k-points, the list's energies can be several meV off.", "Spins are parallel out to 2.93 Å, and opposed in half of the Fe–Fe pairs at 4.43 Å and in half at 5.31 Å. The spins form (010) layers 4.4 Å apart, two up and two down.", "This is the lowest state found from 17 collinear starts. The list's distances and energies, per Fe, are from rougher runs with fewer k-points, on the structure relaxed from parallel spins. With the two compared states relaxed and with the full k-points, this state lies 6.3 meV per Fe below the state whose large Fe spins are parallel. The list leaves out further states, from +19.9 up."]}}